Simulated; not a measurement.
{"formula": "SrPt2Ge2", "space_group": "P4/nmm", "property": "electron–phonon coupling and superconductivity", "method": {"name": "An attempt at harmonic phonons and their coupling to the electrons by linear response in PBEsol, with spin–orbit coupling", "program": "dft", "known_error": "In our tests on 11 heavy superconductors it gave 0.4 to 3.4 times the measured transition temperatures, and typically 0.8 times."}, "notes": ["The second relaxation has no spin–orbit coupling.", "It's in PBEsol since we don't run r²SCAN's linear response with spin–orbit coupling."], "values": {"electron_phonon_coupling_lambda": null, "superconducting_temperature_K": null}, "structure": {"origin_choice": 2, "cell": {"a": 4.426, "c": 10.052}, "sites": [["Sr", "2c", 0.25, 0.25, 0.2533], ["Pt", "2a", 0.75, 0.25, 0], ["Pt", "2c", 0.25, 0.25, 0.6226], ["Ge", "2b", 0.75, 0.25, 0.5], ["Ge", "2c", 0.25, 0.25, 0.8751]], "relaxed_in": "r²SCAN", "starting_structure": "a calculated one from the Materials Cloud three-dimensional crystals database, as copied in the data set Massive Atomic Diversity"}, "ground_state": {"method": "r²SCAN", "program": "dft", "energy_above_hull_meV_per_atom": 9, "magnetic_order": "none"}, "notes_on_the_results": {"notes": ["No value is given. In PBEsol it has an imaginary harmonic phonon, of 3.8i meV at q = (0.5, 0, 0) in the reciprocal axes of the cell that is given. The crystal may distort, or be held by its atoms' own motion, or the functional may be wrong. A mode this small can also come from too few k-points. Over the two modes of that frequency, Pt has 62% of the atoms' mean square displacement and Ge 36%. That displacement is 100% in the plane of a and b. Of the mean square motion between Pt and its nearest neighbours (Ge), 3% is along the bonds and the rest across them. For the linear response, the crystal was first relaxed again in PBEsol, where its volume is 2.0% smaller.", "The remaining notes are on the crystal's structure and ground state.", "The crystal lies 9 meV per atom above another structure of this formula, one built by analogy with a form of CaPt₂Ge₂, in space group P2_1/c."]}, "run_times": {"this_property": ["PBEsol single point, 2 runs (10 atoms): 7 s (75 k-points) and 16 s (486 k-points) on 4 vCPUs (AMD EPYC).", "PBEsol relaxation (10 atoms, 196 k-points, 5 steps): 18 s on 4 vCPUs (AMD EPYC).", "PBEsol+SOC DFPT electron–phonon coupling with its ground state, Boltzmann resistivity and Eliashberg equations, stopped early after an imaginary phonon (10 atoms, 216 k-points, 8-point q-mesh): 9.5 min on 60 vCPUs (Intel Xeon).", "Together these used 9.5 vCPU-hours."]}}